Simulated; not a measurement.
{"formula": "SrHg2Cl6", "space_group": "C2/m", "property": "effective masses", "method": {"name": "r²SCAN+rVV10 without spin–orbit coupling or phonons, as the bare bands' conductivity masses, averaged over each edge's carriers at 300 K", "program": "The DFT code and BoltzTraP2 26.3.1", "known_error": "In our tests against HSE06 with spin–orbit coupling, r²SCAN's mean masses were 8% off for the electrons of 12 semiconductors and 13% off for the holes of nine, which were mostly too light."}, "notes": ["The layers lie in the ab plane.", "A carrier's mass is the harmonic mean over directions.", "The distance to the next band is the least at one k-point, among the states within 0.1 eV of the edge.", "Spin–orbit coupling on its heavy atoms can change the masses markedly.", "Coordinates of k are in the reciprocal axes of the conventional cell.", "The remaining notes are on the crystal's structure and ground state.", "The gap of a halide in r²SCAN+rVV10 is typically 25 to 35% too narrow, by our tests."], "caution": "The crystal's structure or ground state is in some doubt; see the notes after the results.", "structure": {"cell": {"a": 13.915, "b": 4.316, "c": 8.741, "beta": 98.1}, "sites": [["Sr", "2a", 0, 0, 0], ["Hg", "4i", 0.2297, 0, 0.7267], ["Cl", "4i", 0.0561, 0, 0.6928], ["Cl", "4i", 0.1853, 0, 0.3482], ["Cl", "4i", 0.3573, 0, 0.9823]], "relaxed_in": "r²SCAN+rVV10", "starting_structure": "a calculated one from the Alexandria database"}, "values": {"electron_mass_mₑ": 0.5, "electron_masses_by_direction_mₑ": {"at 4° from the normal to the bc plane": 0.41, "along b": 0.45, "at 4° from c": 0.75}, "electron_mass_within_layers_mₑ": 0.43, "electron_density_of_states_mass_mₑ": 0.5, "effective_density_of_conduction_states_at_300_K_per_cm3": 8.9e+18, "conduction_bottom_at": "Γ", "distance_to_the_next_conduction_band_eV": 0.52, "hole_mass_mₑ": 1.4, "hole_masses_by_direction_mₑ": {"at 4° from a": 0.62, "along b": 2.3, "at 4° from the normal to the ab plane": 6.5}, "hole_mass_within_layers_mₑ": 0.99, "hole_density_of_states_mass_mₑ": 2.2, "effective_density_of_valence_states_at_300_K_per_cm3": 7.9e+19, "valence_top_at": "zone-boundary point k = (0, 0, 0.5)", "distance_to_the_next_valence_band_eV": 0.0}, "ground_state": {"method": "r²SCAN+rVV10", "program": "dft", "energy_above_hull_meV_per_atom": 89, "magnetic_order": "none"}, "notes_on_the_results": {"notes": ["The remaining notes are on the crystal's structure and ground state.", "The crystal's relaxation moved far from the starting structure."]}, "run_times": {"this_property": ["r²SCAN+rVV10 single point with band energies, 6 runs (9 atoms, 48 k-points): from 9 s (bands at 54 k-points) to 20 s (bands at 320 k-points) on 16 vCPUs (Intel Xeon), summing to 78 s.", "BoltzTraP2, band interpolation and Boltzmann transport (9 atoms, 7 bands, 619 irreducible k-points): 24 s on 4 vCPUs (AMD EPYC).", "Together these used 22 vCPU-minutes."]}}